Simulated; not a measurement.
{"material": "amorphous SiO₂/largely crystalline HfO₂ with an oxide layer of 50% Ba and 50% Li", "family": "dipole layers between amorphous silica and largely crystalline hafnia", "design": {"dopant": "Li", "codopant": "Ba", "share": 50}, "added_cations_1e14_per_cm2": {"Ba": 3.63, "Li": 3.63}, "method": "Learned potentials made this structure. NEP89 quenched the two films, and PET-MAD relaxed them, and then, with every mass set to 25 u, melted the middle of the stack at 5000 K, held it at 3200 K for 4.5 ps, cooled it to 1400 K in 9 ps and then to 100 K, and relaxed it. r²SCAN at 500 eV (PAW, Γ point, dipole correction) then relaxed it for up to 12 steps, towards 0.12 eV/Å. Atoms tagged 0 stayed where the potentials put them, and those tagged 2 moved as one body. The undoped stacks' and crystalline oxides' values were calculated beforehand in the DFT code, with the same PAW files. A threshold shift is the vacuum step of a blank, which is the same stack with a layer of HfO₂, less this stack's.", "check_against_measurements": "This method missed its check: for six elements, differences between mean shifts were 0.32 V off, where 0.25 was allowed and predicting no change gives 0.44. That supports a large change's direction, and not its size. The other quantities are unchecked. No measured shift was compared for Ba. No measured shift was compared for Li.", "limits": "There is no silicon channel, gate metal or fixed charge, and the layer was put at the interface by hand. The potentials have no explicit long-range electrostatics. PET-MAD's energies favour large dipoles more than r²SCAN's do, so it probably exaggerates differences between layers. The slab's free faces can set its gap. The melt's height is fixed by an assumed volume for each oxide, which the added thickness mostly repeats.", "note": "This is one small glass. Its step scatters from glass to glass by 0.6 to 1.2 V, depending on the layer, so only the mean of many is a prediction. A state's shares are as the DFT code divides it among the atoms, and another division would give other shares.", "zero_of_the_shifts": "The blank only adds HfO₂ to HfO₂, which should shift nothing, yet its vacuum step lies 0.26 ± 0.05 V from that of the stack with no layer, for an unknown cause. So the zero of these shifts is unsure by about that much, and those from the blank were mostly more negative than the measured ones.", "threshold_shift_of_all_cells_V": {"mean": -1.158, "standard_error": 0.077, "cells": 126, "mean_from_the_stack_with_no_layer": -0.893}, "r2SCAN": {"vacuum_step_hafnia_less_silica_eV": -1.667, "slab_gap_eV": 3.488, "highest_filled_state_shares": {"O": 0.94, "Si": 0.05, "Hf": 0.0, "Ba": 0.02, "Li": 0.0}, "lowest_empty_state_shares": {"O": 0.4, "Si": 0.0, "Hf": 0.6, "Ba": 0.0, "Li": 0.0}, "threshold_shift_V": 0.716, "largest_force_left_eV_per_angstrom": 0.077, "dopants": {"Ba": {"effective_coordination_number": 5.73, "oxygen_bond_angstrom": 2.684, "share_of_its_oxygens_on_Si": 0.59, "share_of_its_oxygens_on_Hf": 0.55}, "Li": {"effective_coordination_number": 2.96, "oxygen_bond_angstrom": 1.917, "share_of_its_oxygens_on_Si": 0.67, "share_of_its_oxygens_on_Hf": 0.33}}, "Si_O_Si_bridges": 43, "oxygens_on_one_Si": 11, "O_O_bonds": 0}, "structure_from_the_learned_potentials": {"cell_angstrom": [10.5, 10.5, 29.0], "elements": "O O O O Si O O Si O O O Si O O Si O O Si O O O O O O O O O O Si O Si O Si O O Si O Si O O O O Si O Si O O Si O O Si Si Si O O Si O O O O O Si Si O Si Si O Si Si Si O O O O O O O O O O Hf Hf Hf Hf Hf O Hf O O Hf Hf O O O O O O O O Hf O O O Hf Hf O Hf O O Hf Hf O Hf O O Hf O O O O O O Hf O O Hf Hf Hf O O Hf Hf Hf O Hf O O O O O O O O O Ba Li O Ba O O O O Li Li Ba Ba O Li", "tags": "01000010101100001000110010110110011101110110101010101000111111100011011021212121222121112212122222112212122111122221211112211211211122221111122111111111111111", "positions_angstrom": [[1.927, 1.31, 7.89], [0.073, 8.018, 14.493], [3.949, 4.829, 6.118], [0.362, 1.265, 5.769], [1.901, 1.433, 6.257], [4.692, 8.739, 5.634], [8.493, 7.928, 12.792], [2.369, 4.428, 6.248], [5.277, 1.181, 15.141], [0.579, 6.617, 7.692], [0.14, 4.803, 14.56], [5.081, 6.383, 13.025], [9.398, 4.539, 7.47], [5.057, 4.369, 8.319], [8.849, 8.543, 6.314], [2.846, 0.21, 5.742], [2.771, 1.231, 16.442], [0.757, 1.27, 9.006], [10.086, 7.746, 5.593], [2.122, 8.178, 6.113], [0.044, 9.552, 12.258], [8.986, 5.357, 12.391], [7.41, 8.107, 5.681], [7.438, 3.297, 8.695], [5.177, 2.12, 9.71], [5.612, 6.641, 6.928], [4.492, 8.113, 9.944], [2.174, 8.432, 11.228], [5.364, 5.053, 6.888], [9.237, 2.866, 13.337], [4.204, 3.916, 11.48], [6.166, 9.104, 7.752], [8.04, 3.655, 7.218], [0.825, 4.139, 12.209], [0.324, 5.017, 9.808], [8.876, 8.259, 9.541], [9.86, 1.13, 8.202], [4.386, 1.389, 16.424], [6.268, 0.974, 12.083], [0.748, 2.524, 10.037], [2.357, 2.89, 5.695], [8.33, 9.615, 10.105], [8.085, 6.613, 11.907], [6.804, 4.389, 6.407], [1.238, 3.965, 10.656], [1.598, 4.3, 7.704], [5.648, 4.296, 10.763], [5.981, 8.136, 6.445], [8.834, 10.095, 14.152], [1.528, 5.65, 5.494], [5.053, 0.964, 10.988], [9.491, 1.085, 6.614], [5.903, 3.488, 9.359], [8.904, 10.156, 6.163], [3.611, 9.394, 7.94], [0.962, 7.053, 6.175], [2.845, 4.189, 10.59], [10.452, 8.067, 10.0], [8.18, 6.933, 10.308], [0.954, 0.011, 9.998], [4.167, 5.042, 12.709], [9.665, 8.866, 13.501], [3.764, 8.687, 11.29], [8.875, 8.168, 7.888], [4.966, 9.235, 8.831], [0.256, 5.11, 8.208], [3.974, 10.269, 11.653], [9.955, 4.286, 13.194], [3.306, 9.262, 6.341], [0.771, 9.137, 10.855], [5.497, 10.388, 9.775], [8.444, 2.309, 6.394], [2.548, 6.564, 23.444], [2.598, 0.169, 19.651], [2.544, 1.315, 23.447], [3.693, 8.156, 18.218], [6.046, 9.004, 23.503], [0.577, 0.284, 17.722], [4.293, 1.354, 21.493], [6.079, 7.931, 19.466], [9.547, 5.193, 21.973], [4.296, 2.608, 23.077], [0.798, 7.856, 23.074], [9.426, 4.183, 18.248], [7.795, 7.857, 23.074], [7.921, 0.229, 17.833], [0.711, 6.712, 19.303], [2.542, 6.333, 15.371], [7.796, 1.357, 21.492], [0.797, 2.606, 23.075], [0.79, 1.697, 19.25], [2.547, 9.005, 23.506], [2.96, 8.957, 15.856], [0.798, 4.078, 21.686], [0.792, 1.356, 21.491], [2.547, 3.756, 23.504], [9.545, 6.561, 23.445], [7.794, 6.607, 21.49], [4.738, 2.809, 17.246], [2.472, 9.811, 17.559], [6.045, 6.563, 23.445], [9.547, 3.752, 23.498], [5.706, 8.646, 16.362], [2.549, 10.443, 21.978], [9.648, 9.386, 18.382], [6.046, 1.314, 23.447], [6.046, 5.193, 21.974], [2.574, 2.717, 19.284], [0.988, 8.368, 18.154], [7.832, 6.847, 19.366], [4.218, 1.59, 19.414], [7.796, 9.33, 21.687], [6.046, 10.443, 21.977], [9.547, 9.001, 23.498], [6.047, 3.755, 23.501], [7.756, 1.577, 19.375], [4.294, 6.604, 21.488], [9.543, 0.213, 19.868], [6.02, 5.387, 19.82], [4.624, 0.307, 17.726], [7.745, 5.447, 17.881], [4.296, 4.078, 21.687], [4.296, 7.855, 23.075], [9.572, 7.935, 19.792], [9.491, 2.734, 19.709], [7.797, 2.608, 23.075], [6.301, 9.388, 18.051], [6.117, 4.176, 18.117], [4.296, 9.328, 21.688], [2.535, 5.839, 19.735], [4.111, 7.284, 16.159], [4.372, 6.701, 19.374], [9.548, 10.443, 21.975], [0.8, 9.329, 21.688], [2.547, 5.193, 21.974], [7.796, 4.079, 21.686], [6.095, 0.198, 19.83], [0.299, 2.88, 17.582], [7.783, 2.959, 17.708], [0.287, 5.642, 17.673], [5.978, 2.746, 19.553], [9.547, 1.311, 23.447], [0.795, 6.604, 21.49], [9.518, 5.43, 19.874], [9.401, 1.633, 15.534], [1.891, 5.364, 13.797], [4.176, 2.375, 11.98], [8.62, 1.216, 11.244], [4.666, 5.685, 17.58], [6.528, 6.361, 12.322], [5.246, 6.63, 14.598], [4.31, 7.759, 12.528], [5.277, 1.917, 13.436], [1.849, 8.11, 14.662], [2.35, 4.119, 16.809], [6.281, 9.457, 13.926], [8.045, 8.234, 17.85], [0.264, 6.412, 15.541]]}, "structure_after_r2SCAN": {"cell_angstrom": [10.5, 10.5, 29.0], "elements": "O O O O Si O O Si O O O Si O O Si O O Si O O O O O O O O O O Si O Si O Si O O Si O Si O O O O Si O Si O O Si O O Si Si Si O O Si O O O O O Si Si O Si Si O Si Si Si O O O O O O O O O O Hf Hf Hf Hf Hf O Hf O O Hf Hf O O O O O O O O Hf O O O Hf Hf O Hf O O Hf Hf O Hf O O Hf O O O O O O Hf O O Hf Hf Hf O O Hf Hf Hf O Hf O O O O O O O O O Ba Li O Ba O O O O Li Li Ba Ba O Li", "tags": "01000010101100001000110010110110011101110110101010101000111111100011011021212121222121112212122222112212122111122221211112211211211122221111122111111111111111", "positions_angstrom": [[1.927, 1.31, 7.89], [-0.061, 8.144, 14.493], [3.949, 4.829, 6.118], [0.362, 1.265, 5.769], [1.901, 1.433, 6.257], [4.692, 8.739, 5.634], [8.44, 7.948, 12.707], [2.369, 4.428, 6.248], [5.314, 1.304, 14.906], [0.579, 6.617, 7.692], [0.072, 4.857, 14.468], [5.072, 6.338, 12.958], [9.398, 4.539, 7.47], [5.057, 4.369, 8.319], [8.849, 8.543, 6.314], [2.846, 0.21, 5.742], [2.734, 1.384, 16.102], [0.757, 1.27, 9.006], [10.086, 7.746, 5.593], [2.122, 8.178, 6.113], [0.018, 9.57, 12.224], [8.984, 5.404, 12.287], [7.41, 8.107, 5.681], [7.438, 3.297, 8.695], [5.076, 2.122, 9.615], [5.612, 6.641, 6.928], [4.5, 8.11, 9.939], [2.158, 8.449, 11.213], [5.364, 5.053, 6.888], [9.217, 2.912, 13.15], [4.189, 3.886, 11.41], [6.166, 9.104, 7.752], [8.04, 3.655, 7.218], [0.856, 4.203, 12.172], [0.31, 5.02, 9.802], [8.853, 8.27, 9.523], [9.86, 1.13, 8.202], [4.347, 1.53, 16.125], [6.291, 1.095, 11.951], [0.747, 2.525, 10.039], [2.357, 2.89, 5.695], [8.3, 9.618, 10.092], [8.048, 6.634, 11.825], [6.804, 4.389, 6.407], [1.249, 3.975, 10.62], [1.598, 4.3, 7.704], [5.67, 4.224, 10.754], [5.981, 8.136, 6.445], [8.704, 10.183, 13.975], [1.528, 5.65, 5.494], [5.021, 0.997, 10.93], [9.491, 1.085, 6.614], [5.892, 3.455, 9.326], [8.904, 10.156, 6.163], [3.611, 9.394, 7.94], [0.962, 7.053, 6.175], [2.849, 4.205, 10.516], [10.427, 8.071, 9.992], [8.14, 6.938, 10.23], [0.959, 0.012, 9.986], [4.17, 4.989, 12.652], [9.562, 8.931, 13.429], [3.75, 8.671, 11.274], [8.875, 8.168, 7.888], [4.966, 9.235, 8.831], [0.256, 5.11, 8.208], [4.036, 10.232, 11.669], [9.934, 4.333, 13.087], [3.306, 9.262, 6.341], [0.748, 9.143, 10.838], [5.483, 10.409, 9.746], [8.444, 2.309, 6.394], [2.488, 6.756, 23.106], [2.532, 0.351, 19.328], [2.484, 1.506, 23.109], [3.602, 8.308, 17.908], [5.985, 9.196, 23.165], [0.519, 0.437, 17.383], [4.233, 1.546, 21.155], [6.011, 8.094, 19.113], [9.486, 5.384, 21.635], [4.236, 2.799, 22.739], [0.737, 8.048, 22.737], [9.368, 4.341, 17.92], [7.734, 8.049, 22.737], [7.868, 0.39, 17.504], [0.653, 6.872, 18.974], [2.484, 6.478, 15.053], [7.735, 1.548, 21.154], [0.736, 2.798, 22.738], [0.73, 1.851, 18.916], [2.486, 9.196, 23.169], [2.887, 9.1, 15.536], [0.737, 4.27, 21.349], [0.732, 1.547, 21.153], [2.486, 3.947, 23.167], [9.484, 6.752, 23.107], [7.733, 6.798, 21.152], [4.68, 2.951, 16.945], [2.411, 9.964, 17.22], [5.984, 6.755, 23.107], [9.486, 3.944, 23.16], [5.611, 8.791, 16.06], [2.488, 10.634, 21.64], [9.596, 9.533, 18.048], [5.985, 1.506, 23.109], [5.986, 5.385, 21.636], [2.51, 2.883, 18.947], [0.935, 8.52, 17.843], [7.764, 7.013, 19.021], [4.155, 1.771, 19.082], [7.735, 9.521, 21.349], [5.986, 10.635, 21.639], [9.486, 9.192, 23.16], [5.986, 3.946, 23.164], [7.692, 1.746, 19.04], [4.234, 6.796, 21.15], [9.494, 0.38, 19.527], [5.97, 5.563, 19.491], [4.554, 0.45, 17.423], [7.682, 5.604, 17.552], [4.235, 4.269, 21.35], [4.235, 8.047, 22.737], [9.508, 8.101, 19.458], [9.426, 2.91, 19.39], [7.736, 2.799, 22.738], [6.248, 9.553, 17.717], [6.052, 4.34, 17.792], [4.236, 9.519, 21.35], [2.468, 6.007, 19.431], [4.031, 7.416, 15.886], [4.304, 6.861, 19.049], [9.487, 10.634, 21.637], [0.74, 9.521, 21.35], [2.486, 5.384, 21.637], [7.735, 4.271, 21.348], [6.045, 0.374, 19.495], [0.238, 3.025, 17.276], [7.718, 3.112, 17.389], [0.242, 5.791, 17.357], [5.914, 2.929, 19.238], [9.486, 1.502, 23.11], [0.735, 6.795, 21.152], [9.46, 5.601, 19.537], [9.298, 1.711, 15.346], [1.773, 5.496, 13.573], [4.116, 2.34, 11.892], [8.633, 1.273, 11.11], [4.568, 5.822, 17.288], [6.495, 6.346, 12.211], [5.279, 6.549, 14.523], [4.262, 7.703, 12.494], [5.404, 2.085, 13.268], [1.743, 8.203, 14.427], [2.285, 4.216, 16.436], [6.204, 9.539, 13.64], [7.989, 8.386, 17.513], [0.168, 6.508, 15.416]]}, "run_times": ["melt and quench of 2 cells with the learned potential PET-MAD, 64 runs (158 atoms): 1,966 to 4,964 s each on 4 vCPUs (AMD EPYC, Intel Xeon).", "r²SCAN relaxation, 126 runs (158 atoms): 101 to 1,729 s each on 16 vCPUs (AMD EPYC, Intel Xeon).", "HSE06 single point, 4 runs (158 atoms): 410 to 620 s each on 16 vCPUs (AMD EPYC)."]}